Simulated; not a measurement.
{"formula": "Ga2O3", "space_group": "Pbcn", "property": "point defect", "of": {"defect": "S on O's site", "site": ["O", "8d", 0.1538, 0.3925, 0.3971]}, "method": {"name": "r²SCAN supercell at one k-point, searched from several starting structures in PBEsol, relaxed in VASP, given its energies by single points in our DFT code, corrected for its size, and set against HSE06's band edges", "program": "VASP 6.6.1 for the supercells' structures, with our DFT code for their energies, our DFT code for the band edges and the permittivity, and pydefect 0.10.1 for the correction", "known_error": "This sort of defect wasn't checked systematically, but donors' levels deeper than 0.1 eV were 0.4 eV from measured ones on average, and anion vacancies' 0.6 eV; formation energies were 0.5 eV off for Schottky and Frenkel pairs, nearly all in halides, and a like calculation of neutral oxygen vacancies was 0.8 eV off. All those tests but the oxygen vacancies' had VASP's energies for the supercells, and not our DFT code's. The cells weren't relaxed again in our DFT code, which would usually change the energies only slightly. A capture's relaxation and emission peak are more sensitive to that."}, "notes": ["The remaining notes are on the crystal's structure and ground state.", "The gap in r²SCAN is typically 20 to 30% too narrow, by our tests."], "caution": "The crystal's structure or ground state is in some doubt; see the notes after the results.", "values": {"host_band_gap_eV": 4.3, "stable_charges": [4, 2, 0], "further_charges_may_be_stable": true, "transition_levels": [{"charges": "+4/+2", "above_valence_band_eV": 1.54, "below_conduction_band_eV": 2.75}, {"charges": "+2/0", "above_valence_band_eV": 1.85, "below_conduction_band_eV": 2.44}], "formation_energy_with_fermi_level_at_valence_band_top_eV": {"+4": null, "+3": -1.88, "+2": null, "+1": 0.95, "0": 2.54}, "formation_energy_with_fermi_level_in_mid_gap_eV": 2.54, "growth_for_these_energies": {"favours_the_defect": "most", "chemical_potentials_from_elements_at_0_K_eV": {"S": 0.0, "O": -2.0}, "in_equilibrium_with": ["solid Ga₂S₃ from the Materials Project"]}, "capture_of_a_carrier": {"charge_before": 2, "captures": "electron", "zero_phonon_line_eV": 2.19, "relaxation_energy_eV": 2.44, "mean_phonon_energy_meV": 40, "huang_rhys_factor": 61.9, "classical_barrier_to_nonradiative_capture_eV": 0.01, "emission_peak_if_radiative_eV": null, "emission_width_at_300_K_eV": null}}, "structure": {"cell": {"a": 7.351, "b": 4.996, "c": 5.11}, "sites": [["Ga", "8d", 0.1138, 0.2473, 0.0286], ["O", "4c", 0, 0.9525, 0.25], ["O", "8d", 0.1538, 0.3925, 0.3971]], "relaxed_in": "r²SCAN", "starting_structure": "a calculated one from the Materials Cloud three-dimensional crystals database, as copied in the data set Massive Atomic Diversity"}, "ground_state": {"method": "r²SCAN", "program": "our DFT code", "energy_above_hull_meV_per_atom": 77, "magnetic_order": "none"}, "notes_on_the_results": {"notes": ["Charges from +4 to −2 were calculated, in a supercell of 80 atoms whose images lie 10.0 Å apart. There, at one mean-value k-point, away from Γ, VASP relaxed 24 defect structures with PBEsol, and then, with r²SCAN, the best at each charge that the defect held. A relaxation stops, often at its first step in the second functional, once it is predicted to gain under 4 meV more in the first or 8 meV in the second, and that gain is counted. One that runs out of steps may have up to 50 meV left. The size correction (after Kumagai and Oba) uses a static permittivity of 13.2 to 19.3 by axis. Of two sites it is on the one that is lowest at a charge of 0, by 0.58 eV in PBEsol. Its other charges were started only there, and on another site its levels may differ.", "Aligned by the mean electrostatic potential, HSE06's valence-band top lies 0.80 eV below r²SCAN's, and its conduction-band bottom 0.26 eV above r²SCAN's, whose gap is 3.24 eV with the supercell's settings. Unless it is said below, a deep level stays put while those edges move, so its depth changes by that edge's shift.", "The formation energies and levels are from single points in our DFT code with r²SCAN, at the same k-point, on the structures that VASP relaxed: the perfect cell's and the defect's at charges of +4, +3, +2, +1 and 0. The elements' energies are our DFT code's too, as the chemical potentials are. The structures, the spins, the orbitals that decide which states count and the relaxation that follows a capture are VASP's. So are r²SCAN's own gap and band edges above.", "The level (+4/+2) takes more than one electron at once (negative U), and there the charge +3 lies 0.83 eV higher. The level (+2/0) takes more than one electron at once (negative U), and there the charge +1 lies 0.26 eV higher.", "At a charge of 0, it has 4 Ga at 2.17 to 2.26 Å, where O had 4 Ga at 1.94 to 2.13 Å. At a charge of +2, it has 1 O at 1.69 Å and 1 Ga at 2.15 Å, where O had 4 Ga at 1.94 to 2.13 Å (of which 3 Ga are now 2.27 to 2.91 Å away), and lies 0.6 Å off the site. At a charge of +4, it has 2 O at 1.56 to 1.61 Å and 1 Ga at 2.23 Å, where O had 4 Ga at 1.94 to 2.13 Å (of which 3 Ga are now 2.48 to 2.82 Å away), and lies 1.0 Å off the site, and one Ga atom has moved 1.1 Å off its site.", "At a charge of +2 the defect can capture an electron from the conduction-band bottom, which frees 2.19 eV. The atoms then move, by 5.2 amu^½ Å in mass-weighted distance, and give 2.44 eV to phonons, which is more than that, so it gives off no light. Of that relaxation, 0.33 eV is the correction for the cell's size, mostly for the ions' polarisation beyond it. The motion and its forces are only those within the cell. By the forces that set off that motion, the phonons' mean energy is 40 meV, and so the Huang–Rhys factor is 62. The two states' parabolas cross 0.01 eV up, which is the classical barrier to capture without light. Any error in HSE06's gap passes into these energies. This capture is at the level (+2/+1), 2.11 eV above the valence-band top and 2.19 eV below the conduction-band bottom. That isn't among the levels above, since the state at a charge of +1 misses being stable by 0.26 eV where it comes nearest. In that state, with one unpaired electron and 63% of the atoms' spin on one S and one O, it has 4 Ga at 2.17 to 2.46 Å and 1 O at 2.52 Å, where O had 4 Ga at 1.94 to 2.13 Å and 1 O at 2.67 Å. Stiff modes rule the phonons' mean energy, so the Huang–Rhys factor is a lower bound. In our tests in GaN, this method's emission peaks were 0.15 to 0.9 eV too low.", "O₂ is taken as no richer than at 1000 K and 1 bar, and all else is at 0 K. With the Fermi level near enough to the valence-band top its energy is below zero, so it would form until it had pushed the Fermi level back.", "The size correction reaches 2.3 eV, so the energy at a charge of +4 and +3 is less sure. No charge more positive than +4 was calculated, though it may reach one, so a level may be missing, and the formation energy too high. An electron that might trap itself beside it wasn't sought. Only the nearest neighbours are listed, so longer bonds may be left out. HSE06 often makes so wide a gap too narrow, by a few tenths of an eV or, in the widest, by over 2 eV, so levels may lie further from one edge or both than is given, and one just inside the true gap may be missed. The edges' error also passes into the formation energies of charged states, and of those with a shallow or localised carrier.", "With two or more holes, this defect may have a lower structure than the search found, since the atoms around it can then bond or move in more ways than were tried. So the values that this is likeliest to change aren't given, and the others are for the structures that were found.", "The remaining notes are on the crystal's structure and ground state.", "The crystal lies 77 meV per atom above another structure of this formula, a measured one (COD 2004987) in space group C2/m."]}, "run_times": {"this_property": ["Our DFT code, r²SCAN single point (20 atoms, 75 k-points): 8 s on 4 vCPUs (AMD EPYC).", "Our DFT code, HSE06 single point with band energies (20 atoms, 36 k-points, bands at 4 k-points): 67 s on 16 vCPUs (AMD EPYC).", "Our DFT code, r²SCAN single point with band energies (20 atoms, 96 k-points, bands at 4 k-points): 11 s on 4 vCPUs (AMD EPYC).", "Our DFT code, r²SCAN DFPT Γ-point phonons, permittivity and Born charges with their ground state (20 atoms, 75 k-points, further k-points of its own for the field's response): 37 s on 16 vCPUs (AMD EPYC).", "pydefect, finite-size charge corrections, 26 runs: 2 to 3 s each on 4 vCPUs (AMD EPYC), summing to 67 s.", "Our DFT code, r²SCAN single point, 6 runs (80 atoms, 1 k-point): from 21 s to 63 s (spin-polarised, charged cell) on 4 vCPUs (Intel Xeon), summing to 4.0 min.", "Its runs, timed or not, include those on the perfect crystal, and any on an element, but not those behind its hull of competing phases."]}}